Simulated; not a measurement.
{"formula": "Li3BaP2", "space_group": "C2/m", "property": "spin–orbit splittings at the band edges", "method": {"name": "r²SCAN with spin–orbit coupling", "program": "dft", "known_error": "In our tests on 11 semiconductors with no atom heavier than tellurium, r²SCAN's split-off energies were typically 5% under the measured ones (in Carrier and Wei, arXiv:cond-mat/0403409), while its gaps are usually too narrow, and its spin splittings have had only one test against measurement (Sakano et al., arXiv:1205.3005)."}, "notes": ["The bands, and so the gap, were made self-consistent with spin–orbit coupling, with no atom moved.", "The crystal has an inversion, which with time reversal keeps every level twofold, so no band's spins are split.", "Coordinates of k are in the reciprocal axes of the conventional cell."], "values": {"r²SCAN_gap_without_the_coupling_eV": 0.73, "r²SCAN_gap_with_the_coupling_eV": 0.73, "valence_top_at": "near k = (0.67, 0, −0.46)", "conduction_bottom_at": "zone-boundary point k = (0.5, 0.5, −0.5)", "valence_spin_splitting_meV": 0, "valence_spin_splitting_coefficient_α_eV_Å": 0, "conduction_spin_splitting_meV": 0, "conduction_spin_splitting_coefficient_α_eV_Å": 0}, "structure": {"cell": {"a": 15.398, "b": 4.352, "c": 7.717, "beta": 113.84}, "sites": [["Li", "4i", 0.0246, 0, 0.3444], ["Li", "4i", 0.3195, 0, 0.552], ["Li", "4i", 0.3986, 0, 0.3082], ["Ba", "4i", 0.1533, 0, 0.0865], ["P", "4i", 0.1717, 0, 0.6515], ["P", "4i", 0.4843, 0, 0.8443]], "relaxed_in": "r²SCAN", "starting_structure": "a calculated one from the Alexandria database"}, "ground_state": {"method": "r²SCAN", "program": "dft", "energy_above_hull_meV_per_atom": 5, "magnetic_order": "none"}, "notes_on_the_results": {"notes": ["Without the coupling, neither edge is a threefold level that lies clear of the other bands, so no split-off energy is given.", "The remaining notes are on the crystal's structure and ground state.", "At its size, the gap in r²SCAN is typically 20 to 40% too narrow, by our tests, and can be under half the real one."]}, "run_times": {"this_property": ["r²SCAN+SOC single point with band energies (12 atoms, 72 k-points, with a search for the band edges over many further k-points): 12 s on 16 vCPUs (Intel Xeon)."]}}